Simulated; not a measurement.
{"formula": "BaAgAs", "space_group": "P6_3/mmc", "property": "vacancy", "of": {"defect": "As vacancy", "ends_as": "Ag on As's site beside a vacancy of Ag", "charge": 0}, "method": {"name": "r²SCAN+rVV10 supercell, relaxed in a fixed cell", "program": "dft", "known_error": "In 25 pure metals the vacancy's energy was 0.3 eV from the measured one on average and up to 1.1 eV off, and five vacancies other than O's in compounds with a gap were 0.2 to 1.1 eV too low; no alloy or metallic compound was checked, and of magnetic compounds only two oxides, whose O vacancies were 0.3 and 0.9 eV too high."}, "notes": ["It is in a supercell of 60 atoms that repeats every 12.0 Å.", "In the compound the chemical potential of As is at most its element's, and wherever it is lower, the vacancy costs less by as much.", "Only the neutral defect was calculated, though in a crystal with a gap a charged one may cost less."], "caution": "Some of these results are doubtful; see the notes after them.", "structure": {"cell": {"a": 4.607, "c": 8.91}, "sites": [["Ba", "2a", 0, 0, 0], ["Ag", "2c", "1/3", "2/3", 0.25], ["As", "2d", "1/3", "2/3", 0.75]], "relaxed_in": "r²SCAN+rVV10", "starting_structure": "a measured one from the Crystallography Open Database"}, "values": {"formation_energy_with_its_atom_put_in_its_element_eV": 2.96, "the_same_with_no_atom_moved_eV": 3.85, "element_as": "grey As (space group R-3m)", "change_of_net_moment_muB": 0.8}, "ground_state": {"method": "r²SCAN+rVV10", "program": "dft", "energy_above_hull_meV_per_atom": 0, "magnetic_order": "none"}, "notes_on_the_results": {"notes": ["The energy with no atom moved is rough, since it adds the gain by relaxing as found on the relaxation's coarser k-points.", "Relaxing moves the nearest atoms: 3 Ag by between 2.55 Å inwards and 0.11 Å outwards. One Ag atom moves into the empty site and leaves its own, so the defect is an antisite beside a vacancy of Ag. The distances that shorten by 0.4 Å or more, to under 3.6 Å, are 2 Ag–Ag from 4.61 to 2.72 Å and 2 Ag–Ba from 5.77 to 3.42 Å.", "The crystal's gap in r²SCAN+rVV10 is 0.39 eV, and the vacancy leaves 1.0 empty states in it, about 0.2 eV above the valence band (from −0.1 to 0.5 eV in this cell). Its filled levels lie in the valence band or near it, so any electrons that it frees lie that low, which doesn't rule out a deep donor.", "The final run's finer k-points raised the vacancy's energy by 0.11 eV, which is included. A learned potential (PET-OMat) gave DFT its first guess. It also pushed the atoms around this vacancy to look for other minima, and the lowest that it reached in that way led DFT to the form that counts. Such a search can miss a still lower one. Also relaxed: the same site from its first guess, 0.86 eV higher (its largest move is Ba's 0.05 Å and its highest filled level lies about 0.4 eV above the valence band).", "The remaining notes are on the crystal's structure and ground state.", "In r²SCAN+rVV10, a gap as narrow as this crystal's is often half the real one, or less."]}, "run_times": {"this_property": ["The learned potential PET-OMat, relaxations of a supercell with a vacancy (59 atoms, 1 defect position): 27 s on 16 vCPUs (Intel Xeon).", "r²SCAN+rVV10 relaxation in a fixed cell, 5 runs (9 k-points): from 35 s (59 atoms, 5 steps) to 98 s (59 atoms, spin-polarised, 5 steps) on 16 vCPUs (AMD EPYC), summing to 5.1 min.", "r²SCAN+rVV10 single point, 6 runs (59 atoms, spin-polarised): from 65 s (9 k-points) to 3.4 min (36 k-points) on 16 vCPUs (AMD EPYC), summing to 9.8 min.", "r²SCAN+rVV10 single point, 2 runs (6 atoms): 8 s (90 k-points) and 16 s (360 k-points) on 4 vCPUs (AMD EPYC).", "Together these used 4.1 vCPU-hours.", "Its runs, timed or not, include those on the perfect crystal, but not any shared ones behind its element's energy."]}}